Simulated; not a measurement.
{"formula": "Li4DyEr3S8", "space_group": "R-3m", "property": "Bader charges", "method": {"name": "r²SCAN, with Bader's analysis of the density", "program": "our DFT code", "known_error": "In our tests on ten compounds of lanthanides with 4f in the core, our DFT code's charge on the lanthanide was 0.03 to 0.08 e higher than VASP's, and no other element's differed by more."}, "notes": ["A Bader charge is not an oxidation state: in a salt it's usually smaller, and in an alloy it also counts how the atoms share the space.", "Our own script averages the atoms' charges, and gives any maximum of the density on a bond between two like atoms of a non-metal or metalloid to those atoms.", "The remaining notes are on the crystal's structure and ground state.", "Dy and Er are calculated as trivalent, with their 4f electrons held in the core, so those moments and levels are left out. Their PAW files are pslibrary's, regenerated with an added f projector that was set by agreement with VASP.", "The gap in r²SCAN is usually too narrow, but the 4f levels that are left out, above all Pr's and Tb's, can really lie inside a wide gap, and make the real one narrower still."], "values": {"mean_charges_e": {"Li": 0.91, "Dy": 1.95, "Er": 1.96, "S": -1.43}, "mean_basin_volumes_Å3": {"Li": 3.9, "Dy": 15.2, "Er": 14.4, "S": 30.8}}, "structure": {"cell": {"a": 7.749, "c": 18.479}, "sites": [["Li", "3a", 0, 0, 0], ["Li", "9e", 0.5, 0, 0], ["Dy", "3b", 0, 0, 0.5], ["Er", "9d", 0.5, 0, 0.5], ["S", "6c", 0, 0, 0.2491], ["S", "18h", 0.1656, 0.8344, 0.0839]], "relaxed_in": "r²SCAN", "starting_structure": "a calculated one from the Alexandria database"}, "ground_state": {"method": "r²SCAN", "program": "our DFT code", "energy_above_hull_meV_per_atom": 0, "magnetic_order_without_4f_moments": "none"}, "run_times": {"this_property": ["Our DFT code, r²SCAN single point with Bader charges (16 atoms, 5×5×5 k-mesh): 25 s on 4 vCPUs (Intel Xeon)."]}}